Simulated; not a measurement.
{"series": "Permittivity and gap: perovskite ATiO₃ with 2 Ta for Ti and 1 A vacancy in 8 formula units, in the lowest arrangement found, stress-free", "what_changes": "A", "about": "These values are gathered from the members' own records, and the series may have further members that aren't given here. A pair of members is compared in the methods that have both. The methods disagree on it if two put it in opposite orders, each by more than any stated margin, and it's otherwise too close to tell if one is within that margin. Signs are counted likewise. A percentage is null where the mean size is within the margin. Agreement between methods doesn't show that they're right.", "quantities": [{"quantity": "1000 over the mean static permittivity", "methods_and_checks": [{"for": ["Ba"], "about": "DFT in VASP at 0 K, in small ordered cells, from structures that the learned potential PET-MAD proposed. Each functional has its own relaxations. A ferroelectric cell's permittivity is that of one frozen domain. So a dopant or strain that makes it more polar can lower it here, and yet raise it at room temperature, by bringing the Curie point nearer. No such permittivity has a check against measurements. Of the checks against measurements that bear on such cells, r²SCAN+rVV10 passed 2 and missed 3, as the members' records say. It missed the check of changes with doping and alloying. A doped cell is one arrangement in one shape of cell, either of which can decide the sign of a change."}, {"for": ["Ca"], "about": "DFT in VASP at 0 K, in small ordered cells, from structures that the learned potential PET-MAD proposed. Each functional has its own relaxations. A ferroelectric cell's permittivity is that of one frozen domain. So a dopant or strain that makes it more polar can lower it here, and yet raise it at room temperature, by bringing the Curie point nearer. No such permittivity has a check against measurements. Of the checks against measurements that bear on such cells, r²SCAN+rVV10 passed 2 and missed 3, as the members' records say. It missed the check of changes with doping and alloying. A doped cell is one arrangement in one shape of cell, either of which can decide the sign of a change. Undoped CaTiO₃'s permittivity in r²SCAN+rVV10 is about 290 to 590 along its axes, against a measured 170 at room temperature (quoted by Železný and others)."}, {"for": ["Sr"], "about": "DFT in VASP at 0 K, in small ordered cells, from structures that the learned potential PET-MAD proposed. Each functional has its own relaxations. A ferroelectric cell's permittivity is that of one frozen domain. So a dopant or strain that makes it more polar can lower it here, and yet raise it at room temperature, by bringing the Curie point nearer. No such permittivity has a check against measurements. Of the checks against measurements that bear on such cells, r²SCAN+rVV10 passed 2 and missed 3, as the members' records say. It missed the check of changes with doping and alloying. A doped cell is one arrangement in one shape of cell, either of which can decide the sign of a change. Undoped SrTiO₃ is slightly ferroelectric here in r²SCAN+rVV10 and PBEsol, but not in the LDA, so a change that undoes this can raise its permittivity. The real crystal isn't polar even when cold, because of its ions' quantum motion, which is left out here."}], "members": [{"member": "Ba", "note": "By formal charges, its ions' shifts give a polarisation in µC/cm² of 17.3 in r²SCAN+rVV10, 16.9 in PBEsol and 13.7 in the LDA. Its own record lists a doubt.", "r²SCAN+rVV10": 10.8, "LDA": 12.1}, {"member": "Ca", "note": "By formal charges, its ions' shifts give a polarisation in µC/cm² of 13.7 in r²SCAN+rVV10, 14.3 in PBEsol and 12.7 in the LDA. Its own record lists a doubt.", "r²SCAN+rVV10": 10.8, "PBEsol": 9.7, "LDA": 12.3}, {"member": "Sr", "note": "Its own record lists a doubt.", "r²SCAN+rVV10": 4.8, "LDA": 7.4}]}, {"quantity": "the permittivity between fields of ±1 MV/cm along the most polarisable axis", "methods_and_checks": ["DFT in VASP at 0 K, in small ordered cells, from structures that the learned potential PET-MAD proposed. Each functional has its own relaxations. Of the checks against measurements that bear on such cells, r²SCAN+rVV10 passed none and missed 1, as the members' records say. A doped cell is one arrangement in one shape of cell, either of which can decide the sign of a change."], "members": [{"member": "Ba", "note": "The field switches it in the LDA. Its own record lists a doubt.", "r²SCAN+rVV10": 98.4, "PBEsol": 101.0, "LDA": 194.0}, {"member": "Ca", "note": "Its own record lists a doubt.", "r²SCAN+rVV10": 102.0, "PBEsol": 110.0, "LDA": 87.6}, {"member": "Sr", "note": "Its own record lists a doubt.", "r²SCAN+rVV10": 158.0, "LDA": 137.0}]}, {"quantity": "the gap, in eV", "methods_and_checks": ["DFT in VASP at 0 K, in small ordered cells, from structures that the learned potential PET-MAD proposed. Each functional has its own relaxations, but for the hybrids and any G₀W₀, which are on the r²SCAN+rVV10 structures. Of the checks against measurements that bear on such cells, HSE06 passed 1 and missed none, as the members' records say. A doped cell is one arrangement in one shape of cell, either of which can decide the sign of a change."], "members": [{"member": "Ba", "note": "Its own record lists a doubt.", "r²SCAN+rVV10": 2.33, "PBEsol": 1.94, "LDA": 1.87, "HSE06": 3.41, "dielectric-dependent hybrid": 3.46}, {"member": "Ca", "note": "Its own record lists a doubt.", "r²SCAN+rVV10": 2.85, "PBEsol": 2.48, "LDA": 2.46, "HSE06": 4.01, "dielectric-dependent hybrid": 4.03}, {"member": "Sr", "note": "Its own record lists a doubt.", "r²SCAN+rVV10": 2.37, "PBEsol": 1.98, "LDA": 1.97, "HSE06": 3.49, "dielectric-dependent hybrid": 3.5}], "agreement": {"margin": 0.02, "all methods": {"on_each_member's_sign": {"agree": 3, "disagree": 0}, "on_each_pair's_order": {"agree": 3, "disagree": 0}}, "PBEsol against r²SCAN+rVV10": {"on_each_member's_sign": {"agree": 3, "disagree": 0}, "on_each_pair's_order": {"agree": 3, "disagree": 0}, "mean_difference": -0.383, "mean_absolute_difference_as_percent_of_the_mean_size": 15.2}, "LDA against r²SCAN+rVV10": {"on_each_member's_sign": {"agree": 3, "disagree": 0}, "on_each_pair's_order": {"agree": 3, "disagree": 0}, "mean_difference": -0.417, "mean_absolute_difference_as_percent_of_the_mean_size": 16.6, "mean_absolute_difference_in_changes_between_members_as_percent_of_their_mean_size": 13.5}, "HSE06 against r²SCAN+rVV10": {"on_each_member's_sign": {"agree": 3, "disagree": 0}, "on_each_pair's_order": {"agree": 3, "disagree": 0}, "mean_difference": 1.12, "mean_absolute_difference_as_percent_of_the_mean_size": 44.5, "mean_absolute_difference_in_changes_between_members_as_percent_of_their_mean_size": 15.4}, "dielectric-dependent hybrid against r²SCAN+rVV10": {"on_each_member's_sign": {"agree": 3, "disagree": 0}, "on_each_pair's_order": {"agree": 3, "disagree": 0}, "mean_difference": 1.15, "mean_absolute_difference_as_percent_of_the_mean_size": 45.6, "mean_absolute_difference_in_changes_between_members_as_percent_of_their_mean_size": 9.6}}}]}